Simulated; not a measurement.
{"formula": "LaMgPd6", "space_group": "P4/mmm", "property": "electric field gradients and quadrupole couplings", "method": {"name": "r²SCAN", "program": "our DFT code", "known_error": "In our tests on 74 crystals, 83 quadrupole couplings of various elements lay typically 10% from the measured ones, and within 25% four times in five, though small ones can be far off."}, "notes": ["The gradients are for atoms at rest. Vzz is the tensor's principal value of largest size. A coupling is the size of eQVzz/h, for the isotope's tabulated quadrupole moment Q (Stone, IAEA, INDC(NDS)-0833, 2021). A site's number counts its element's sites in the structure's order."], "caution": "Some of these results are doubtful; see the notes after them.", "values": {"sites": {"La": {"Vzz_1e21_V_per_m2": -2.59, "asymmetry": 0.0, "Vzz_axis": "along c", "isotope": "139La", "quadrupole_coupling_size_MHz": 12.9, "highest_NQR_line_MHz": 2.77}, "Mg": {"Vzz_1e21_V_per_m2": -0.17, "asymmetry": 0.0, "isotope": "25Mg", "quadrupole_coupling_size_MHz": 0.822, "highest_NQR_line_MHz": 0.247}, "Pd1": {"Vzz_1e21_V_per_m2": -15.4, "asymmetry": 0.0, "isotope": "105Pd", "quadrupole_coupling_size_MHz": 246, "highest_NQR_line_MHz": 73.8}, "Pd2": {"Vzz_1e21_V_per_m2": -2.51, "asymmetry": 0.0, "isotope": "105Pd", "quadrupole_coupling_size_MHz": 40.0, "highest_NQR_line_MHz": 12.0}, "Pd3": {"Vzz_1e21_V_per_m2": -9.32, "asymmetry": 0.23, "isotope": "105Pd", "quadrupole_coupling_size_MHz": 149, "highest_NQR_line_MHz": 44.1}}}, "structure": {"cell": {"a": 4.133, "c": 7.93}, "sites": [["La", "1a", 0, 0, 0], ["Mg", "1b", 0, 0, 0.5], ["Pd", "1c", 0.5, 0.5, 0], ["Pd", "1d", 0.5, 0.5, 0.5], ["Pd", "4i", 0, 0.5, 0.269]], "relaxed_in": "r²SCAN", "starting_structure": "a calculated one from the Alexandria database"}, "ground_state": {"method": "r²SCAN", "program": "our DFT code", "energy_above_hull_meV_per_atom": 25, "magnetic_order": "none"}, "notes_on_the_results": {"notes": ["The gradient at Pd1, Pd2 and Pd3 is what is left of large parts that cancel. In our repeats of gradients over 0.3 × 10²¹ V/m² that passed our other checks, our DFT code's and VASP's sizes differed by over a quarter at 3 of 36 sites of Pd and 12 of 55 of Pt.", "At Mg, Pd1, Pd2 and Pd3, a coarser mesh of k-points may change the gradient by up to a quarter, or by 0.04 × 10²¹ V/m² where it is small."]}, "run_times": {"this_property": ["Our DFT code, r²SCAN single point with electric field gradients (8 atoms, 2,744 k-points): 18 s on 16 vCPUs (AMD EPYC).", "Our DFT code, r²SCAN single point with electric field gradients (8 atoms, 1,352 k-points): 28 s on 4 vCPUs (AMD EPYC).", "Together these used 6.7 vCPU-minutes."]}}